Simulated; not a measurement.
{"formula": "Ba3Fe2PtO9", "space_group": "P6_3mc", "property": "magnetic ordering temperature, exchange couplings and magnons", "method": {"name": "r²SCAN+U (U = 2.5 eV on Fe) fit to collinear orders' energies, with a classical Monte Carlo", "program": "The DFT code and UppASD 6.0.2", "known_error": "On oxides and fluorides with a U it was mostly too low, and came within a quarter of the measured ordering temperature for 7 of 9 in our first test but only 1 of 11 in a second, where it gave 0.1 to 2 times the measured one, and it was far too high for a ferromagnetic iodide."}, "notes": ["The couplings are from the energies of collinear orders, with the relaxed crystal held. 12 runs were made, in cells of up to 60 atoms. The k-meshes have 30 to 50 points.", "The magnons are from linear spin-wave theory without anisotropy.", "The Curie–Weiss temperature is much rougher than an ordering temperature, and can have the wrong sign where couplings compete.", "A coupling's neighbours are the number of such pairs that an atom of its first site has, on average.", "With a U the couplings and magnons may still be too strong. Classical spins order too low, which can hide that in the temperature.", "An element's sites are numbered as they come in the structure.", "The values leave out spin–orbit coupling.", "The remaining notes are on the crystal's structure and ground state.", "The ground state's band edges weren't searched for again with spin–orbit coupling, so its gap with that may be too wide. The ground state's two gaps alone don't show whether spin–orbit coupling has inverted the bands.", "In our tests on oxides, the gap in r²SCAN with a U missed measured ones by 0.5 eV on average, and was about as often too wide as too narrow.", "r²SCAN+U can choose the wrong magnetic order, or give one to a crystal that really has none."], "structure": {"cell": {"a": 5.699, "c": 14.095}, "sites": [["Ba", "2a", 0, 0, 0], ["Ba", "2b", "1/3", "2/3", 0.1617], ["Ba", "2b", "1/3", "2/3", 0.8377], ["Fe", "2a", 0, 0, 0.2518], ["Fe", "2b", "1/3", "2/3", 0.5978], ["Pt", "2b", "1/3", "2/3", 0.4081], ["O", "6c", 0.1655, 0.8345, 0.3262], ["O", "6c", 0.1719, 0.8281, 0.6647], ["O", "6c", 0.483, 0.517, 0.5021]], "relaxed_in": "r²SCAN+U (U = 2.5 eV on Fe)", "starting_structure": "a guess, made by putting other elements into another crystal's structure, and relaxing or resizing it with learned potentials"}, "values": {"neel_temperature_K": 176, "mean_field_temperature_K": 363, "curie_weiss_temperature_K": 290, "model_keeps_the_order": true, "magnon_bandwidth_meV": 102, "fastest_magnon_speed_km_per_s": 2.8, "slowest_magnon_speed_km_per_s": 1.3, "mean_spins_with_what_they_induce_μB": {"Fe1": 5.0, "Fe2": 3.0}, "chief_couplings": [{"pair": "Fe1–Fe2", "distance_Å": 3.94, "neighbours": 3, "spins": "parallel", "J_meV": 31.6}, {"pair": "Fe1–Fe2", "distance_Å": 5.88, "neighbours": 3, "spins": "opposed", "J_meV": -2.9}, {"pair": "Fe1–Fe1", "distance_Å": 5.7, "neighbours": 6, "spins": "parallel", "J_meV": -1.3}, {"pair": "Fe1–Fe1", "distance_Å": 7.05, "neighbours": 2, "spins": "opposed", "J_meV": 1.7}, {"pair": "Fe2–Fe2", "distance_Å": 7.78, "neighbours": 6, "spins": "opposed", "J_meV": 1.4}]}, "ground_state": {"method": "r²SCAN+U", "program": "dft", "energy_above_hull_meV_per_atom": 0, "magnetic_order": "antiferromagnetic"}, "notes_on_the_results": {"notes": ["They are fitted to E = −Σ J e·e over pairs of unit vectors, so a positive J favours parallel spins. There are 7 couplings, out to 7.8 Å, which take in those of longer bonds. Of the couplings, 2 are too small to tell from none, and taken as none. The fit misses the energies by 1.0 meV per spin, where those energies span 100 meV per spin.", "All of one atom's couplings add up to: Fe1 +92.2, Fe2 +95.3 meV. In such a sum each counts as positive where it favours this order. In the model, parallel spins lie 2.9 meV per spin above this order, with the structure held.", "In the model this order is stable against every small turn, so no spiral, canting or other order lies lower.", "With the same couplings, quantum spins that all had one S would have mean-field and Curie–Weiss temperatures (S + 1)/S times as large as these classical ones. But the model's moments differ in size, and if the real spins do too, no such factor holds."]}, "run_times": {"this_property": ["r²SCAN+U single point, 10 runs (spin-polarised): from 20 s (30 atoms, 50 k-points) to 83 s (60 atoms, 30 k-points) on 16 vCPUs (AMD EPYC), summing to 11 min.", "r²SCAN+U single point, 2 runs (30 atoms, 50 k-points, spin-polarised): 63 to 67 s each on 4 vCPUs (AMD EPYC).", "UppASD, classical Heisenberg Monte Carlo temperature scan with the model's ground state and spin waves (4 spins and 26 couplings per cell, supercells of some thousands of spins): 32 s on 16 vCPUs (AMD EPYC).", "Together these used 3.2 vCPU-hours."]}}